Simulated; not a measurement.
{"formula": "Mg6NiPd5", "space_group": "Cmmm", "property": "orbital make-up of the electronic states", "method": {"name": "r²SCAN, with Löwdin's projections of the states", "program": "our DFT code", "known_error": "In our tests on 61 crystals, our DFT code and VASP agreed within 0.05 eV on a centre and 1 point on a share nine times in ten, but another choice of orbitals often changes a share by 10 to 60% of itself, and typically moves a centre by 0.1 eV, or by 0.3 for an early metal's d and 0.7 for a metal's p."}, "notes": ["Our DFT code projects the states on free atoms' orbitals, made orthogonal by Löwdin's method, and our own script averages over energy, so counts and shares are approximate.", "A shell's centre is the mean energy of the middle 80% of its filled states, over all its element's atoms, and its marks are the means around their 10% and 90% points. Its count includes its share of the bonds, so a formally empty shell has one too.", "Energies are from the Fermi level, and states are counted down to −12 eV. A shell may have gaps between its marks, so its centre is a mean and needn't be a level. Weight in a distant band can pull a mark far out, and the centre too.", "Densities of states are of both spins, and are converged to about 5%, except beside narrow peaks and in dips. Those at the Fermi level are averaged over about 0.1 eV, so beside a steep edge they take in its tail."], "caution": "Some of these results are doubtful; see the notes after them.", "values": {"filled_shells": {"Ni 3d": {"electrons_per_atom": 9.1, "centre_eV": -1.49, "lower_mark_eV": -2.5, "upper_mark_eV": -1.0}, "Pd 4d": {"electrons_per_atom": 9.6, "centre_eV": -3.37, "lower_mark_eV": -4.5, "upper_mark_eV": -2.2}}, "states_at_the_fermi_level_per_eV_per_atom": 0.33, "mean_states_per_eV_per_atom_in_ranges_from_the_fermi_level": {"−1.5 to 0 eV": 0.54, "−0.3 to 0 eV": 0.25, "0 to 0.3 eV": 0.4, "0 to 1.5 eV": 0.33}, "shares_at_the_fermi_level_percent": {"Pd 4d": 19, "Ni 3d": 13, "the rest": 68}, "states_at_the_fermi_level_per_eV_per_atom_of_its_element": {"Ni 3d": 0.53, "Pd 4d": 0.15}}, "structure": {"cell": {"a": 4.293, "b": 12.883, "c": 6.671}, "sites": [["Mg", "4k", 0, 0, 0.2463], ["Mg", "8n", 0, 0.3349, 0.2472], ["Ni", "2b", 0.5, 0, 0], ["Pd", "2c", 0.5, 0, 0.5], ["Pd", "4i", 0, 0.1646, 0], ["Pd", "4j", 0, 0.1672, 0.5]], "relaxed_in": "r²SCAN", "starting_structure": "a calculated one from the Alexandria database"}, "ground_state": {"method": "r²SCAN", "program": "our DFT code", "energy_above_hull_meV_per_atom": 17, "magnetic_order": "none"}, "notes_on_the_results": {"notes": ["Within 1.5 eV of the Fermi level the density of states, per eV and atom and averaged over about 0.1 eV, is highest (1.94) at the lower end of that range. Within 1.5 eV of the Fermi level it is lowest (0.23) at −0.25 eV.", "The rest of the states lies in shells that aren't named, such as most elements' outer s, or in no orbital, as between the atoms. At the Fermi level it is so large that the named shells are a poor description. Most metals' empty p shells aren't projected on, so their neighbours' counts and shares take in part of that weight."]}, "run_times": {"this_property": ["Our DFT code, r²SCAN single point with density of states (12 atoms, 486 k-points, 2,560-point k-mesh for the density of states): 49 s on 16 vCPUs (AMD EPYC)."]}}